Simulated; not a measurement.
{"formula": "SrSeO3", "space_group": "P2_1/m", "property": "point defect", "of": {"defect": "Ni on Sr's site"}, "method": {"name": "r²SCAN supercell at one k-point, searched from several starting structures in PBEsol, relaxed in VASP, given its energies by single points in our DFT code, corrected for its size, and set against HSE06's band edges", "program": "VASP 6.6.1 for the supercells' structures, with our DFT code for their energies, our DFT code for the band edges and the permittivity, and pydefect 0.10.1 for the correction", "known_error": "Twenty-nine levels of Ti to Cu, nearly all in tetrahedral semiconductors, were 0.2 eV from measured ones on average, but both in gaps of over 3.5 eV were 0.8 too high; formation energies were 0.5 eV off for Schottky and Frenkel pairs, nearly all in halides, and a like calculation of neutral oxygen vacancies was 0.8 eV off. All those tests but the oxygen vacancies' had VASP's energies for the supercells, and not our DFT code's. The cells weren't relaxed again in our DFT code, which would usually change the energies only slightly. A capture's relaxation and emission peak are more sensitive to that."}, "notes": ["Charges from +2 to −2 were calculated, in a supercell of 60 atoms whose images lie 10.5 Å apart. There, at one mean-value k-point, away from Γ, VASP relaxed 31 defect structures with PBEsol, and then, with r²SCAN, the best at each charge that the defect held. A relaxation stops, often at its first step in the second functional, once it is predicted to gain under 4 meV more in the first or 8 meV in the second, and that gain is counted. One that runs out of steps may have up to 50 meV left. The size correction (after Kumagai and Oba) uses a static permittivity of 7.7 to 18.5 by axis.", "The remaining notes are on the crystal's structure and ground state.", "The gap in r²SCAN is typically 20 to 30% too narrow, by our tests."], "caution": "Some of these results are doubtful; see the notes after them.", "structure": {"cell": {"a": 4.469, "b": 5.476, "c": 6.55, "beta": 107.23}, "sites": [["Sr", "2e", 0.1563, 0.25, 0.2997], ["Se", "2e", 0.4326, 0.25, 0.8422], ["O", "2e", 0.8275, 0.25, 0.8899], ["O", "4f", 0.3222, 0.0103, 0.6708]], "relaxed_in": "r²SCAN", "starting_structure": "a measured one from the Crystallography Open Database"}, "values": {"host_band_gap_eV": 5.15, "stable_charges": [1, 0, -1, -2], "transition_levels": [{"charges": "+1/0", "above_valence_band_eV": 0.76, "below_conduction_band_eV": 4.38}, {"charges": "0/-1", "above_valence_band_eV": 3.8, "below_conduction_band_eV": 1.35}, {"charges": "-1/-2", "above_valence_band_eV": 3.99, "below_conduction_band_eV": 1.15}], "formation_energy_with_fermi_level_at_valence_band_top_eV": {"+2": 1.04, "+1": 0.78, "0": 1.54, "-1": 5.34, "-2": 9.33}, "formation_energy_with_fermi_level_in_mid_gap_eV": 1.54, "growth_for_these_energies": {"favours_the_defect": "most", "chemical_potentials_from_elements_at_0_K_eV": {"Ni": -0.96, "Sr": -6.13}, "in_equilibrium_with": ["solid Sr₂Ni(SeO₃)₃ from the Materials Project"]}, "unpaired_electrons": {"+1": null, "0": 2, "-1": 1, "-2": 0}, "capture_of_a_carrier": {"charge_before": -1, "captures": "hole", "zero_phonon_line_eV": 3.8, "relaxation_energy_eV": 1.32, "mean_phonon_energy_meV": 38, "huang_rhys_factor": null, "classical_barrier_to_nonradiative_capture_eV": 1.16, "emission_peak_if_radiative_eV": 2.48, "emission_width_at_300_K_eV": 0.67}}, "ground_state": {"method": "r²SCAN", "program": "our DFT code", "energy_above_hull_meV_per_atom": 0, "magnetic_order": "none"}, "notes_on_the_results": {"notes": ["Aligned by the mean electrostatic potential, HSE06's valence-band top lies 0.60 eV below r²SCAN's, and its conduction-band bottom 0.34 eV above r²SCAN's, whose gap is 4.21 eV with the supercell's settings. Unless it is said below, a deep level stays put while those edges move, so its depth changes by that edge's shift.", "The formation energies and levels are from single points in our DFT code with r²SCAN, at the same k-point, on the structures that VASP relaxed: the perfect cell's and the defect's at charges of +2, +1, 0, −1 and −2. The elements' energies are our DFT code's too, as the chemical potentials are. The structures, the spins, the orbitals that decide which states count and the relaxation that follows a capture are VASP's. So are r²SCAN's own gap and band edges above, and the energy by which the perfect crystal traps a carrier, which therefore compares only roughly with the energies here.", "At a charge of 0, with two unpaired electrons and 88% of the atoms' spin on one Ni, it has 5 O at 1.97 to 3.18 Å, where Sr had 9 O at 2.62 to 3.02 Å (of which 4 O are now 3.27 to 3.79 Å away), and lies 0.9 Å off the site, and 2 O atoms have moved 0.6 to 0.8 Å towards the defect's site. At a charge of −1, with one unpaired electron and 92% of the atoms' spin on one Ni, it has 5 O at 2.07 to 2.85 Å, where Sr had 9 O at 2.62 to 3.02 Å (of which 4 O are now 3.17 to 4.26 Å away), and lies 1.1 Å off the site, and 3 O atoms have moved 0.7 to 0.8 Å off their sites. At a charge of +1, with one unpaired electron and 78% of the atoms' spin on one Ni, it has 5 O at 1.89 to 2.02 Å, where Sr had 9 O at 2.62 to 3.02 Å (of which 4 O are now 3.45 to 3.85 Å away), and lies 0.8 Å off the site, and 2 O atoms have moved 1.0 to 1.3 Å off their sites. At a charge of −2, it has 2 O at 1.95 Å and 1 Se at 2.06 Å, where Sr had 9 O at 2.62 to 3.02 Å (of which 7 O are now 3.05 to 4.70 Å away), and lies 2.0 Å off the site.", "At a charge of +2 it or the atoms near it can rearrange, but the best such structure that was found misses being stable by 0.27 eV where it comes nearest: it has 6 O at 1.90 to 1.98 Å, where Sr had 9 O at 2.62 to 3.02 Å (of which 3 O are now 3.54 to 3.74 Å away), and lies 0.4 Å off the site, and 2 O atoms have moved 1.1 to 1.4 Å towards the defect's site.", "At a charge of −1 the defect can capture a hole from the valence-band top, which frees 3.80 eV. The atoms then move, by 10.4 amu^½ Å in mass-weighted distance, and give 1.32 eV to phonons, so the emission peaks at 2.48 eV. Of that relaxation, 0.43 eV is the correction for the cell's size, mostly for the ions' polarisation beyond it. The motion and its forces are only those within the cell. By the forces that set off that motion, the phonons' mean energy is 38 meV, and so the Huang–Rhys factor is 35. That makes the band 0.53 eV wide at half its height in the cold, and 0.67 eV at 300 K. The two states' parabolas cross 1.2 eV up, which is the classical barrier to capture without light. Any error in HSE06's gap passes into these energies. Stiff modes rule the phonons' mean energy, and far softer ones the atoms' motion, so that Huang–Rhys factor can't be trusted. This isn't the light of a transition within Ni's own d or f shells, which wasn't calculated. The hole is taken from its band's edge, though by this method it first traps itself in this crystal, by 0.60 eV, which would lower the zero-phonon line by as much. In our tests in GaN, this method's emission peaks were 0.15 to 0.9 eV too low.", "Where Ni has a partly filled d or f shell, its levels are less sure, since r²SCAN misplaces such a shell. The spin isn't settled, since with three unpaired electrons the charge of +1 lies only about 0.12 eV higher than with one.", "O₂ is taken as no richer than at 1000 K and 1 bar, and all else is at 0 K. With the Fermi level less than 0.48 eV below the conduction-band bottom its energy is below zero, so it would form until it had pushed the Fermi level back.", "By this method, the last hole at a charge of +1 is bound hardly more deeply, if at all, than one that traps itself in the perfect crystal, which gains 0.60 eV with its self-interaction avoided. So it may belong or pass to the host, and that charge may not be stable. The charge −1 is stable by only 0.10 eV, which is within this method's error, so it may not be stable at all. At a charge of −2 it has moved so far that it is really an interstitial beside a vacancy. An electron that might trap itself beside it wasn't sought. Only the nearest neighbours are listed, so longer bonds may be left out. HSE06 often makes so wide a gap too narrow, by a few tenths of an eV or, in the widest, by over 2 eV, so levels may lie further from one edge or both than is given, and one just inside the true gap may be missed. The edges' error also passes into the formation energies of charged states, and of those with a shallow or localised carrier."]}, "run_times": {"this_property": ["Our DFT code, r²SCAN single point, 7 runs: from 7 s (10 atoms, 60 k-points) to 44 s (60 atoms, 1 k-point, spin-polarised, charged cell) on 4 vCPUs, summing to 3.1 min.", "Our DFT code, HSE06 single point with band energies (10 atoms, 36 k-points, bands at 2 k-points): 23 s on 16 vCPUs (AMD EPYC).", "Our DFT code, r²SCAN single point with band energies (10 atoms, 144 k-points, bands at 4 k-points): 6 s on 4 vCPUs (AMD EPYC).", "Our DFT code, r²SCAN DFPT Γ-point phonons, permittivity and Born charges with their ground state (10 atoms, 60 k-points, further k-points of its own for the field's response): 18 s on 16 vCPUs (AMD EPYC).", "pydefect, finite-size charge corrections, 32 runs: 2 to 4 s each on 4 vCPUs, summing to 77 s.", "Its runs, timed or not, include those on the perfect crystal, and any on an element, but not those behind its hull of competing phases."]}}